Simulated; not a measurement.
{"formula": "BaNiSn6", "space_group": "R-3m", "property": "relaxed structure and formation energy", "method": {"name": "r²SCAN", "program": "dft", "known_error": "On alloys and other crystals with few anions or none in our tests, it missed measured formation enthalpies by 0.05 eV per atom and volumes by 1.5% on average. Its competing phases and elements may have used any of our builds. Put on one zero, their energies agreed within 0.13 meV per atom in nine of ten, but about one magnetic run in fifty ended in another state."}, "notes": ["A learned potential took the relaxation's first steps, and DFT finished it. No distortion of lower symmetry was looked for, except any that an order of spins or orbitals brings, so the crystal may be unstable against one.", "The values with spin–orbit coupling rest on a further run, with no atom moved. All the others leave it out.", "The hull is built from a list of measured and predicted phases of these elements, in the same method. Most of those were relaxed by a learned potential and then loosely by DFT, which in a few left the potential's cell as it was.", "In our tests the cohesive energies of 22 transition metals missed by 0.4 eV per atom on average, and a compound carries its elements' errors in proportion.", "The states at the Fermi level are averaged over about 0.1 eV.", "The formation energy is relative to bcc Ba, ferromagnetic fcc Ni and grey Sn.", "Our list of phases has no other structure of this formula, so none was compared.", "r²SCAN puts grey tin, the reference for Sn, about 0.1 eV per atom too far below white tin, the metal (against the real difference in Mehl et al., arXiv:2010.07168). So a metal's formation energy can be about 0.1 eV too high for each Sn atom, as our fit to measured intermetallics also finds, with a wide scatter. That changes its energy above the hull only where elemental Sn is a competing phase."], "structure": {"cell": {"a": 6.661, "c": 17.646}, "sites": [["Ba", "3a", 0, 0, 0], ["Ni", "3b", 0, 0, 0.5], ["Sn", "18h", 0.1491, 0.8509, 0.2484]], "relaxed_in": "r²SCAN", "before_relaxation": {"source": "a calculated one from the Alexandria database", "space_group": "R-3m", "cell": {"a": 6.713, "c": 17.89}, "sites": [["Ba", "3a", 0, 0, 0], ["Ni", "3b", 0, 0, 0.5], ["Sn", "18h", 0.1502, 0.8498, 0.2481]]}}, "values": {"formation_energy_eV_per_atom": -0.218, "energy_above_hull_meV_per_atom": 95, "cohesive_energy_eV_per_atom": 3.5, "band_gap_eV": 0.0, "states_at_fermi_level_per_eV_per_atom": 0.28, "unenhanced_sommerfeld_coefficient_mJ_per_K2_per_mol_of_atoms": 0.66, "density_g_per_cm3": 6.67, "volume_Å3_per_atom": 28.25, "magnetic_order": "none", "formation_energy_with_spin_orbit_eV_per_atom": -0.218, "band_gap_with_spin_orbit_eV": 0.0, "states_at_fermi_level_with_spin_orbit_per_eV_per_atom": 0.28, "dimensions_of_bonding": 3, "is_polar": false, "nearest_neighbours_Å": {"Ni–Sn": 2.57, "Ba–Sn": 3.66}, "neighbours": {"Ba": "12 Sn at 3.66 Å", "Ni": "6 Sn at 2.57 Å [octahedron]", "Sn": "1 Ni at 2.57 Å, 3 Sn (2 at 2.98 and 1 at 3.03 Å) and 2 Ba at 3.66 Å [4 more Sn at 3.58 to 3.68 Å]"}, "lowest_mixture_of_other_formulas": [{"formula": "BaSn2", "space_group": "P-3m1", "share_of_atoms": 0.375, "formation_energy_eV_per_atom": -0.696, "structure_is_from": "the Materials Project"}, {"formula": "Sn", "share_of_atoms": 0.375}, {"formula": "NiSn", "space_group": "P6_3/mmc", "share_of_atoms": 0.25, "formation_energy_eV_per_atom": -0.21}], "energy_above_that_mixture_meV_per_atom": 95}, "notes_on_the_results": {"notes": ["No lower state came from starting with parallel or opposed spins.", "It has no gap, as the valence and conduction bands overlap, by at least 0.47 eV.", "With spin–orbit coupling it has no gap, as the valence and conduction bands overlap by at least 0.48 eV. Without it there is none, as they overlap by at least 0.47 eV. The two overlaps come from different k-points, so a change in them needn't all be the coupling's."]}, "run_times": {"relaxation_and_ground_state": ["The learned potential PET-OMat, first guess at the structure, which DFT may not use (8 atoms): 10 s on 4 vCPUs (AMD EPYC).", "r²SCAN single point, 6 runs (8 atoms): from 10 s (162 k-points, light settings) to 27 s (432 k-points) on 4 vCPUs (Intel Xeon), summing to 1.7 min.", "r²SCAN single point, 3 runs (16 atoms, spin-polarised, light settings): from 6 s (81 k-points) to 30 s (100 k-points) on 16 vCPUs, summing to 65 s.", "r²SCAN relaxation, 2 runs (8 atoms): 8 s (432 k-points, 4 steps) and 10 s (6×6×6 k-mesh, 5 steps) on 16 vCPUs.", "r²SCAN single point with band energies, 2 runs (8 atoms, 6×6×6 k-mesh): 9 s (bands at 368 k-points) and 11 s (bands at 111 k-points) on 16 vCPUs (AMD EPYC).", "r²SCAN single point with band energies, 2 runs (8 atoms, 6×6×6 k-mesh, bands at 15 k-points): 24 s each on 4 vCPUs (Intel Xeon).", "r²SCAN single point with density of states (8 atoms, 108 k-points, 864-point k-mesh for the density of states): 28 s on 4 vCPUs (Intel Xeon).", "r²SCAN+SOC single point with density of states (8 atoms, 108 k-points, 864-point k-mesh for the density of states): 22 s on 16 vCPUs (Intel Xeon).", "r²SCAN+SOC single point with band energies (8 atoms, 108 k-points, bands at 11 k-points): 7 s on 16 vCPUs (AMD EPYC).", "Together these used 48 vCPU-minutes."]}}